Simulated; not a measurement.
{"formula": "Zn2Si2SbAs3", "space_group": "C2", "property": "point defect", "of": {"defect": "Sb vacancy"}, "method": {"name": "r²SCAN supercell at one k-point, searched from several starting structures in PBEsol, corrected for its size, and set against HSE06's band edges", "program": "VASP 6.6.1, with our DFT code for the band edges and the permittivity, and pydefect 0.10.1 for the correction", "known_error": "Seven anion vacancies' levels were 0.6 eV from measured ones on average; formation energies were 0.5 eV off for Schottky and Frenkel pairs, nearly all in halides, and a like calculation of neutral oxygen vacancies was 0.8 eV off."}, "notes": ["Charges from +3 to −1 were calculated, in a supercell of 48 atoms whose images lie 10.6 Å apart. There, at one mean-value k-point, away from Γ, VASP relaxed 13 defect structures with PBEsol, and then, with r²SCAN, the best at each charge that the defect held. A relaxation stops, often at its first step in the second functional, once it is predicted to gain under 4 meV more in the first or 8 meV in the second, and that gain is counted. One that runs out of steps may have up to 50 meV left. The size correction (after Kumagai and Oba) uses a static permittivity of 13.1 to 13.9 by axis."], "caution": "Some of these results are doubtful; see the notes after them.", "values": {"host_band_gap_eV": 1.38, "stable_charges": [0, -1], "further_charges_may_be_stable": true, "transition_levels": [{"charges": "0/-1", "above_valence_band_eV": 0.37, "below_conduction_band_eV": 1.01}], "formation_energy_with_fermi_level_at_valence_band_top_eV": {"+1": 2.52, "0": 2.32, "-1": 2.7}, "formation_energy_with_fermi_level_in_mid_gap_eV": 2.01, "growth_for_these_energies": {"favours_the_defect": "most", "chemical_potentials_from_elements_at_0_K_eV": {"Sb": -0.15}, "in_equilibrium_with": ["the phases into which the crystal would decompose, in its place", "elemental Zn", "solid ZnSb₂ (structure by analogy)"]}, "opposite_growth": {"chemical_potentials_from_elements_at_0_K_eV": {"Sb": 0.0}, "in_equilibrium_with": ["the phases into which the crystal would decompose, in its place", "elemental Sb"], "adds_to_formation_energy_eV": 0.15}, "unpaired_electrons": {"0": 1, "-1": 0}, "capture_of_a_carrier": {"charge_before": 0, "captures": "electron", "zero_phonon_line_eV": 1.01, "relaxation_energy_eV": 0.48, "mean_phonon_energy_meV": null, "huang_rhys_factor": null, "classical_barrier_to_nonradiative_capture_eV": null, "emission_peak_if_radiative_eV": 0.53, "emission_width_at_300_K_eV": 0.38}}, "structure": {"cell": {"a": 12.498, "b": 5.71, "c": 5.738, "beta": 116.67}, "sites": [["Zn", "4c", 0.1306, 0, 0.8673], ["Si", "4c", 0.1291, 0.5255, 0.3906], ["Sb", "2a", 0, 0.2702, 0], ["As", "2b", 0, 0.755, 0.5], ["As", "4c", 0.2499, 0.2658, 0.7359]], "relaxed_in": "r²SCAN", "starting_structure": "a calculated one, made by putting other elements into a structure from the Materials Project or the Crystallography Open Database and relaxing it with the learned potential PET-OMat"}, "ground_state": {"method": "r²SCAN", "program": "our DFT code", "energy_above_hull_meV_per_atom": 32, "magnetic_order": "none"}, "notes_on_the_results": {"notes": ["Aligned by the mean electrostatic potential, HSE06's valence-band top lies 0.21 eV below r²SCAN's, and its conduction-band bottom 0.15 eV above r²SCAN's, whose gap is 1.02 eV with the supercell's settings. These values leave out spin–orbit coupling, which narrows the ground state's gap by 0.09 eV. Unless it is said below, a deep level stays put while those edges move, so its depth changes by that edge's shift.", "No positive state was found to be stable in the gap (though the crossing (+1/0) lies only 0.20 eV inside the valence band).", "At a charge of 0, with one unpaired electron and 46% of the atoms' spin on two Si, its 2 nearest Si (at first 2.55 Å away) move about 0.35 Å inwards, and its 2 nearest Zn (at first 2.60 Å away) move about 0.15 Å outwards. At a charge of −1, one Zn atom nearby moves 1.9 Å towards the site, and then has 2 Si at 2.48 Å and 1 As at 2.85 Å.", "These energies put the crystal 32 meV per atom above its competing phases of other formulas, so it is taken as level with them, which narrows the chemical potentials' range or fixes them.", "At a charge of 0 the defect can capture an electron from the conduction-band bottom, which frees 1.01 eV. The atoms then rearrange, by 17.3 amu^½ Å in mass-weighted distance, and give 0.48 eV to phonons, so the emission peaks at 0.53 eV. Of that relaxation, 0.04 eV is the correction for the cell's size, mostly for the ions' polarisation beyond it. The motion and its forces are only those within the cell. An atom moves by 1.5 Å or more, so that distance is too long if a like site lies nearer. By the forces that set off that motion, the phonons' mean energy is 17 meV, and so the Huang–Rhys factor is 28. That makes the band 0.21 eV wide at half its height in the cold, and 0.38 eV at 300 K. The two states' parabolas cross 0.15 eV up, which is the classical barrier to capture without light. Any error in HSE06's gap passes into these energies. One pair of parabolas doesn't describe so long a move, so the phonons' energy, the Huang–Rhys factor and the barrier can't be trusted. In our tests in GaN, this method's emission peaks were 0.15 to 0.9 eV too low.", "With the Fermi level at the valence-band top, As on Sb's site and a distant vacancy of As together cost 0.6 eV less, so there this vacancy may turn into such a pair. The charge +1 would be stable if its energy weren't taken to move with the valence-band top from r²SCAN to HSE06. In our runs HSE06 gave about two thirds of such defects a positive charge, so any level near that band may be wrong, and +1 may be stable.", "At a charge of +1, where it isn't stable, the last carriers may be the band's own, which only so small a cell holds near the defect. Only the nearest neighbours are listed, so longer bonds may be left out.", "The remaining notes are on the crystal's structure and ground state.", "Without spin–orbit coupling, a narrow gap in r²SCAN of a compound of Sb, Te, Hg or Tl can be too wide as well as too narrow."]}, "run_times": {"this_property": ["Our DFT code, r²SCAN single point (8 atoms, 48 k-points): 6 s on 4 vCPUs (AMD EPYC 9R45).", "Our DFT code, HSE06 single point with band energies (8 atoms, 75 k-points, bands at 2 k-points): 1.7 min on 16 vCPUs (AMD EPYC).", "Our DFT code, r²SCAN single point with band energies (8 atoms, 5×5×5 k-mesh, bands at 4 k-points): 13 s on 4 vCPUs (Intel Xeon 6975P-C).", "Our DFT code, r²SCAN DFPT Γ-point phonons, permittivity and Born charges with their ground state (8 atoms, 128 k-points, 432-point k-mesh for the density and further k-points of its own for the field's response): 4.8 min on 16 vCPUs (AMD EPYC).", "pydefect, finite-size charge corrections, 14 runs: 2 to 3 s each on 4 vCPUs, summing to 32 s.", "Its runs, timed or not, include those on the perfect crystal, and any on an element, but not those behind its hull of competing phases."]}}